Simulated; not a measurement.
{"step": "MoO(HCl)NCl3* → MoONCl3* + HCl*", "face": "β-Mo₂N(001)", "about": "Part of a network of reactions for the thermal atomic layer deposition of Mo2N on itself. The slab was cut from the crystal at rev-vdW-DF2's lattice (a = 4.244, c = 7.987 Å), and is 10.3 Å thick, with its lowest 67% of atoms held and Mo and N outermost. In rev-vdW-DF2 it had the lowest surface energy of 12 endings with the film's own formula, of 8 low-index faces that aren't polar, each in its smallest cell. In rev-vdW-DF2's tests of this slab with Cl, CO and an adatom, a finer k-mesh than the energies' moved an energy of adsorption by up to 0.03 eV (1.3%), a wider cell (where the site was the same) by 0.01 eV (0.4%), and more held layers by 0.01 eV (0.6%), where the percentages are of those energies' mean size. In rev-vdW-DF2 3.5% of the bulk crystal's phonon modes are imaginary, down to 125i cm⁻¹, so it may distort, though this slab didn't. By that functional's static energies this ending would take up more N wherever the film is stable, so a lone fragment here binds to a face that would probably be partly covered. Vibrations are taken on a rigid slab, so by the reduced mass the stretch of a bond to one of its N, other than H's, can be a quarter or more too low. The film is taken to be this form of the crystal, though it may grow in another, or be amorphous.", "method": "Plane-wave PAW DFT in our DFT code. rev-vdW-DF2 made the structures and vibrations, from starts that learned potentials proposed, and r²SCAN+rVV10, optB88-vdW and RPBE are single points on those structures. optB88-vdW is close kin to rev-vdW-DF2, so their agreement shows little, and RPBE has no dispersion, so it binds large fragments too weakly. A star marks what is adsorbed. Each fragment is alone in its cell on a clean face, where a film that grows is crowded and rough. Energies are electronic, with no zero-point energy unless they say so. The slab is Mo72N36, with its lowest 72 atoms held, in a cell of 1.08 nm² by 30 Å, with a dipole correction. Its k-mesh is 2×2 shifted for structures and 3×3 shifted for energies, which are extrapolated from a Gaussian smearing of 0.2 eV. Each energy had a search for lower electronic states. rev-vdW-DF2's also tested for a magnet, and the other methods have spin only where it found one. Wavenumbers are with the slab held still, so by the reduced mass the stretch of a bond to one of its atoms is too low, by up to about half where that atom is much the lighter. Reactants and products are each at their lowest found, and apart, from runs that aren't among those timed here. Atoms count as bonded within 1.22 times the sum of their covalent radii plus 0.1 Å, and hollows of different stacking aren't told apart.", "search": "The learned potential PET-MAD began 18 scans and 40 guesses with the bonds half made, and refined the lowest, which it also tried at 24 other places. Another learned potential climbed from 32 copies of the lowest tops. DFT tried 3 of the lowest paths, and a lower one may exist. Moves between sites and conformers are taken to be faster than the step. One calculator jumped between all these structures, which is the likely cause of any warning on its trajectory's energy.", "known_errors": ["Against 15 barriers of small molecules on Ru, Rh, Ir and NiAl, derived from measurements (three are those of functionals that match molecular beams, one of them RPBE), the mean absolute error was 0.41 eV (46% of the mean size) in rev-vdW-DF2, 0.50 (55%) in r²SCAN+rVV10, 0.35 (39%) in optB88-vdW and 0.16 (18%) in RPBE. On average rev-vdW-DF2 put the 7 from the gas 0.56 eV (77%) too low, the 5 splittings on the surface 0.29 eV (31%) too low and the 3 recombinations 0.28 eV (22%) too high. In rev-vdW-DF2, 29 differences between them of over 0.2 eV (0.87 on average) were 58% off, and 86% had the right sign. So rev-vdW-DF2 missed our pass mark (0.2 eV and 25%, with differences under 50% off and 85% right in sign). RPBE met it. Trends between faces are barely tested. No measured case had a halogen, a precursor or a large ligand, or was on Mo or a silicide.", "In all 26 whole reactions that were checked against tabulated enthalpies (of metal halides, carbonyls and RuO₄), all four methods put the way from the gaseous precursor to the film too far uphill, by a mean 1.6 to 1.9 eV a molecule (47% to 57% of the mean size). Their spread doesn't show this error, and how it's shared among the steps is unknown.", "A random 162 steps were searched again on PET-MAD alone, about three times as hard and from another seed. In rev-vdW-DF2 its top was over 0.1 eV lower (about 14% of a typical barrier) in 24, and that much higher in 11. Only 10 of the lower ones were converged saddles that lead to the products, and those were at most 0.5 eV lower.", "As a test of the program alone, VASP made r²SCAN+rVV10 single points on the same structures for 1099 steps of smaller fragments without spin. Its barriers differed from our DFT code's by a mean 0.004 eV (0.6% of their mean size), and by at most 0.03."], "outcome": "On the lowest proposed path DFT couldn't converge this step's saddle, so the barrier is only an estimate, which may be too high or too low. The top is no stationary point: DFT relaxed it with its reacting coordinates held where PET-MAD's path was highest, and with springs on any other bond within the adsorbate that was about to part. ", "reaction_energy_eV": {"rev-vdW-DF2": -0.14, "r²SCAN+rVV10": -0.07, "optB88-vdW": -0.11, "RPBE": -0.06, "range": "0.08 eV, of values near zero (0.07 eV without RPBE)", "signs": "agree"}, "in_rev-vdW-DF2": {"apart": {"MoO(HCl)NCl3*": "Mo to 4 Mo; Cl to 1 Mo (×3); N to 5 Mo; O to 1 Mo", "MoONCl3*": "Mo to 4 Mo; Cl to 1 Mo (×3); N to 5 Mo; O to 1 Mo", "HCl*": "Cl to 1 Mo"}, "at_the_top": {"bonds_to_the_slab_Å": {"Mo1–Mo(s)": [2.66, 2.71, 3.12, 3.3], "Cl4–Mo(s)": [2.5], "Cl5–Mo(s)": [2.48], "Cl6–Mo(s)": [2.48], "N7–Mo(s)": [2.02, 2.08, 2.16, 2.19], "O8–Mo(s)": [1.99]}, "own_bonds_Å": {"Cl2–H3": 1.3, "Mo1–Cl4": 2.48, "Mo1–Cl5": 2.62, "Mo1–Cl6": 2.42, "Mo1–N7": 2.01, "Mo1–O8": 1.86}, "bader_charge_e": -2.41, "bader_charges_e": {"Mo1": 1.53, "Cl2": -0.3, "H3": 0.28, "Cl4": -0.55, "Cl5": -0.6, "Cl6": -0.55, "N7": -1.3, "O8": -0.93}, "work_function_eV": {"clean": 4.15, "with_it": 5.11}, "d_band_centre_of_the_bonded_atoms_when_clean_eV": -0.33, "largest_move_of_a_slab_atom_Å": 0.46, "structure_Å": "Mo1 0.00 0.00 1.73; Cl2 -2.12 0.08 5.64; H3 -2.37 0.66 4.51; Cl4 -1.84 -1.58 2.25; Cl5 -1.82 1.77 2.39; Cl6 1.72 1.64 2.21; N7 -0.71 0.32 -0.12; O8 1.21 -1.41 1.83; Mo(s) -1.84 -1.55 -0.25; Mo(s) 1.14 1.44 -0.19; Mo(s) -2.14 1.74 -0.07; Mo(s) 1.15 -1.58 -0.15; Mo(s) -0.31 -0.18 -2.11"}}, "notes": ["In RPBE the top lies below the reactants or the products, so the barrier is only the rise to the higher of those."], "notes_on_the_results": {"doubts": ["The minimum just after the top lies 0.26 eV below the products apart, so the way back from there is that much higher."]}, "run_times": ["a search for a fragment's poses with the learned potential PET-MAD (116 atoms): 2,008 s on 16 vCPUs (Intel Xeon).", "a search for a step's saddles with the learned potential PET-MAD (116 atoms): 2,502 s on 16 vCPUs (Intel Xeon).", "rev-vdW-DF2 search for a saddle and its ends in our DFT code, with the learned potential PET-MAD choosing the steps, 2 runs (116 atoms): 302 to 8,466 s each on 16 vCPUs (AMD EPYC, Intel Xeon).", "rev-vdW-DF2 relaxation of a slab in our DFT code (108 atoms): 56 s on 16 vCPUs (AMD EPYC).", "rev-vdW-DF2 single point on a slab in our DFT code, with a search for lower electronic states, 3 runs (108 to 116 atoms): 44 to 733 s each on 16 vCPUs (AMD EPYC, Intel Xeon).", "r²SCAN+rVV10 single point on a slab in our DFT code, with a search for lower electronic states, 2 runs (108 to 116 atoms): 206 to 283 s each on 16 vCPUs (AMD EPYC).", "optB88-vdW single point on a slab in our DFT code, with a search for lower electronic states, 2 runs (108 to 116 atoms): 107 to 134 s each on 16 vCPUs (AMD EPYC, Intel Xeon).", "RPBE single point on a slab in our DFT code, with a search for lower electronic states, 2 runs (108 to 116 atoms): 61 to 76 s each on 16 vCPUs (AMD EPYC).", "searches for saddles and their ends with a learned potential, and not DFT (116 atoms): 72 s on one shared H100.", "rev-vdW-DF2 force constants of an adsorbate by finite differences in our DFT code, 2 runs (116 atoms): 1,687 to 1,879 s each on 16 vCPUs (Intel Xeon)."]}